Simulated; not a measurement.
{"formula": "ScNb5C3", "space_group": "C2/m", "property": "orbital make-up of the electronic states", "method": {"name": "r²SCAN, with Löwdin's projections of the states", "program": "our DFT code", "known_error": "In our tests on 61 crystals, our DFT code and VASP agreed within 0.05 eV on a centre and 1 point on a share nine times in ten, but another choice of orbitals often changes a share by 10 to 60% of itself, and typically moves a centre by 0.1 eV, or by 0.3 for an early metal's d and 0.7 for a metal's p."}, "notes": ["Our DFT code projects the states on free atoms' orbitals, made orthogonal by Löwdin's method, and our own script averages over energy, so counts and shares are approximate.", "A shell's centre is the mean energy of the middle 80% of its filled states, over all its element's atoms, and its marks are the means around their 10% and 90% points. Its count includes its share of the bonds, so a formally empty shell has one too.", "Energies are from the Fermi level, and states are counted down to −17 eV. A shell may have gaps between its marks, so its centre is a mean and needn't be a level. Weight in a distant band can pull a mark far out, and the centre too.", "Densities of states are of both spins, and are converged to about 5%, except beside narrow peaks and in dips. Those at the Fermi level are averaged over about 0.1 eV, so beside a steep edge they take in its tail.", "The rest of the states lies in shells that aren't named, such as most elements' outer s, or in no orbital, as between the atoms. Most metals' empty p shells aren't projected on, so their neighbours' counts and shares take in part of that weight.", "The d shell of Sc is wide enough to take in part of the neighbours' states, so its weight in the filled states and at the Fermi level can be too high."], "structure": {"cell": {"a": 9.847, "b": 7.298, "c": 8.079, "beta": 115.63}, "sites": [["Sc", "4i", 0.1034, 0, 0.3061], ["Nb", "4g", 0, 0.2955, 0], ["Nb", "4i", 0.2343, 0, 0.0303], ["Nb", "4i", 0.4296, 0, 0.6344], ["Nb", "8j", 0.1623, 0.2034, 0.667], ["C", "2a", 0, 0, 0], ["C", "2c", 0, 0, 0.5], ["C", "4i", 0.3327, 0, 0.8334], ["C", "4i", 0.3397, 0, 0.3339]], "relaxed_in": "r²SCAN", "starting_structure": "a calculated one from the Alexandria database"}, "values": {"filled_shells": {"Sc 3d": {"electrons_per_atom": 1.8, "centre_eV": -2.3, "lower_mark_eV": null, "upper_mark_eV": -0.5}, "Nb 4d": {"electrons_per_atom": 4.0, "centre_eV": -2.66, "lower_mark_eV": -6.9, "upper_mark_eV": -0.7}, "C 2p": {"electrons_per_atom": 3.2, "centre_eV": -4.05, "lower_mark_eV": -5.5, "upper_mark_eV": -2.3}}, "states_at_the_fermi_level_per_eV_per_atom": 0.4, "mean_states_per_eV_per_atom_in_ranges_from_the_fermi_level": {"−1.5 to 0 eV": 0.54, "−0.3 to 0 eV": 0.31, "0 to 0.3 eV": 0.48, "0 to 1.5 eV": 0.58}, "shares_at_the_fermi_level_percent": {"Nb 4d": 76, "Sc 3d": 12, "C 2p": 7, "the rest": 6}, "states_at_the_fermi_level_per_eV_per_atom_of_its_element": {"Sc 3d": 0.41, "Nb 4d": 0.54, "C 2p": 0.079}}, "ground_state": {"method": "r²SCAN", "program": "our DFT code", "energy_above_hull_meV_per_atom": 72, "magnetic_order": "none"}, "notes_on_the_results": {"notes": ["Part of Sc 3d lies far down, among the s bands, which pull its lower mark down to −7.2 eV, so that isn't given as a value.", "Within 1.5 eV of the Fermi level the density of states, per eV and atom and averaged over about 0.1 eV, is highest (0.94) at the lower end of that range. Within 1.5 eV of the Fermi level it is lowest (0.29) at −0.20 eV."]}, "run_times": {"this_property": ["Our DFT code, r²SCAN single point with density of states (18 atoms, 245 k-points, 1,296-point k-mesh for the density of states): 2.2 min on 16 vCPUs (Intel Xeon)."]}}